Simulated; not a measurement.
{"formula": "Na2CuV2O4F6·2H2O", "space_group": "P2_1/c", "property": "magnetic ground state among collinear orders", "method": {"name": "r²SCAN+U (U = 3 eV on Cu and 1 eV on V)", "program": "dft", "known_error": "It can choose the wrong order, or give one to a crystal that really has none, and on three antiferromagnets of divalent Cu in our tests, r²SCAN with a U made the strongest coupling 1.3 to 1.9 times the measured one. Its competing phases and elements may have used any of our builds. Put on one zero, their energies agreed within 0.13 meV per atom in nine of ten, but about one magnetic run in fifty ended in another state."}, "notes": ["The moments are spins alone, and a site's is that within a sphere whose radius is about 0.4 of its atom's shortest bond.", "A label such as O3 counts that element's sites, in the structure's order.", "In our tests on ten oxides and oxychlorides of divalent Cu, the gap in r²SCAN with a U missed measured ones by 0.4 eV on average, and was from 1.0 too narrow to 0.4 too wide."], "caution": "Some of these results are doubtful; see the notes after them.", "structure": {"cell": {"a": 8.124, "b": 5.26, "c": 10.22, "beta": 88.71}, "sites": [["Na", "4e", 0.4495, 0.0433, 0.8362], ["Cu", "2a", 0, 0, 0], ["V", "4e", 0.2887, 0.5489, 0.9948], ["O", "4e", 0.0416, 0.582, 0.692], ["O", "4e", 0.1388, 0.1351, 0.5343], ["O", "4e", 0.2034, 0.6725, 0.4513], ["H", "4e", -0.0124, 0.5688, 0.2568], ["H", "4e", 0.1595, 0.6052, 0.7047], ["F", "4e", 0.3301, 0.072, 0.3254], ["F", "4e", 0.3352, 0.6602, 0.1652], ["F", "4e", 0.4677, 0.2179, 0.5382]], "relaxed_in": "r²SCAN+U (U = 3 eV on Cu and 1 eV on V)", "starting_structure": "a calculated one from the Materials Project"}, "values": {"magnetic_order": "ferromagnetic", "kind_of_order_is_decided_in_this_method": false, "net_moment_μB_per_formula_unit": 1.0, "magnetisation_T": 0.053, "site_moments_μB": {"Cu": 0.75, "O3": 0.05}, "list_of_orders": [{"order": "parallel spins", "energy_meV_per_magnetic_atom": 0}, {"order": "spins opposed in none of the Cu–Cu pairs at 5.26 Å, none at 5.75 Å and all at 8.12 Å", "energy_meV_per_magnetic_atom": 0.0}, {"order": "spins opposed in none of the Cu–Cu pairs at 5.26 Å, half at 5.75 Å and all at 8.12 Å", "energy_meV_per_magnetic_atom": 0.0}, {"order": "spins opposed in none of the Cu–Cu pairs at 5.26 Å, half at 5.75 Å and none at 8.12 Å", "energy_meV_per_magnetic_atom": 0.0}, {"order": "spins opposed in all of the Cu–Cu pairs at 5.26 Å, half at 5.75 Å and none at 8.12 Å", "energy_meV_per_magnetic_atom": 0.2}]}, "ground_state": {"method": "r²SCAN+U", "program": "dft", "energy_above_hull_meV_per_atom": 0}, "notes_on_the_results": {"notes": ["By their coarse meshes of k-points, the list's energies can be several meV off.", "The lowest orders that were compared lie within 1 meV per magnetic atom of each other, so in this method the crystal would order only below about 10 K, if at all, unless other pairs of spins couple more strongly.", "The magnetic order is undecided, since the lowest states are too close to rank with confidence. One of them has opposed spins and no net moment, and the values are for another.", "This is the lowest state found from nine collinear starts. The list's distances and energies, per Cu, are from rougher runs with fewer k-points, on the structure relaxed from parallel spins. The list leaves out further states, from +0.1 up.", "The electrons with a U may settle in several states, and this is the lowest that a search found in this cell."]}}